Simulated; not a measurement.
{"material": "AlN with Mg on 25% of the cation sites and Sn on 25% of the cation sites, stress-free", "series": ["AlN with 12 Mg on cation sites and 12 X on cation sites, in a cell of 48 formula units, stress-free: the element X changes", "AlN with 12 X on cation sites and 12 Sn on cation sites, in a cell of 48 formula units, stress-free: the element X changes", "AlN with n Mg on cation sites and n Sn on cation sites, in a cell of 48 formula units, stress-free: the number n changes"], "method": "Plane-wave PAW DFT in our DFT code, with static nuclei, in a neutral periodic cell of 48 formula units, Al24Mg12Sn12N48. Structures were searched with the learned potential PET-MAD, which also proposed the steps, and relaxed on r²SCAN+rVV10's forces at the k-point (¼, ¼, ¼). Values in r²SCAN, PBEsol and LDA are each relaxed again in that functional, on its own lattice, and HSE06's are single points on the r²SCAN+rVV10 structures. Energies, gaps and charges are taken on four k-points that include Γ, after a search for lower electronic states, which also tries spin in the main method, and in the others if the gap is narrow. A gap is between the last filled and the first empty level there, a defect's included. The smooth cutoff is centred at 570 eV, or 510 eV in HSE06. The cell's size and c/a are free, and it keeps its hexagonal shape. The cations are in one fixed quasi-random arrangement. Coordinations are Hoppe's effective ones, with their weighted bond lengths. The dopants' and vacancies' sites aren't searched again in the reversed state, so it can differ in energy. Uniform reversal is a climbing elastic band on which the columns of atoms along c are held in step. The atoms are otherwise free. A barrier is its top over the starting state. That top wasn't tested for a second unstable direction, so a lower way may lie beside it. The polarisation is half the charge that a reversal moves along c, by Berry phases. Those phases, and the images' and the reversed state's energies, are at (¼, ¼, ¼). The steepest slope is the field along c at which the band's own path would run downhill throughout. Nothing is relaxed in a field, so it only estimates the intrinsic coercive field. Real films switch by nuclei and moving walls, at lower fields. The free path holds no atoms, and its barrier depends on the cell's size. It was searched with PET-MAD, on which its way between the saddles rests. The other methods have only the saddle that is highest in the main one.", "known_errors": ["The checks against measurements give mean differences, for r²SCAN+rVV10 unless another method is named. Our marks were set beforehand. A value's is in brackets, and changes between compositions or stresses have to be within 50% of their size, with 80% going the right way.", "The polarisation, against the remanent one of AlScN, AlBN, AlYN, AlGdN, GaScN and ZnMgO films: 7% off on 15 values (mark 10%); the changes are 37% off; 6 of 6 go the right way. This met our marks.", "The steepest slope of a uniform reversal's energy against its polarisation, in stress-free cells, against alloy films' coercive fields: 4.0 times as large on 9 values (mark 50%). This missed our marks. In clamped AlScN it's 6 times. Films switch by nuclei and moving walls.", "That slope's relative changes, against those of coercive fields: the changes are 39% off; 12 of 14 go the right way. This met our marks.", "Barriers have no measured values. Other dopants weren't checked, nor the effects of vacancies.", "VASP's r²SCAN+rVV10 differs by 1% on 6 barriers (of 228 meV per formula unit on average).", "In undoped crystals, on 24 barriers (of 409 meV per formula unit on average), the differences from the RPA are 3% for r²SCAN+rVV10, 4% for r²SCAN, 8% for PBEsol, 4% for LDA and 2% for HSE06.", "The free path is searched twice, the second time harder, and the lower sound one is kept. ", "Our DFT code warns that the Berry phases' mesh is coarse, but 2×2×4 k-points changed 7 polarisations by 0.2% at most.", "Another quasi-random arrangement of the dopants changed 12 uniform barriers by 4% on average, and 19 meV per formula unit at most."], "starting_state": {"r²SCAN+rVV10": {"a_A": 3.262, "c_A": 5.21, "c_over_a": 1.597, "mean_u": 0.3822, "least_and_most_buckling_of_a_column_A": [0.49, 0.73], "volume_per_cation_site_A3": 24.01, "by_element": {"Al": {"coordination": 3.9, "bond_A": 1.905, "bader_charge_e": 2.49}, "Mg": {"coordination": 3.9, "bond_A": 2.062, "bader_charge_e": 1.7}, "Sn": {"coordination": 3.9, "bond_A": 2.054, "bader_charge_e": 2.0}, "N": {"coordination": 3.8, "bond_A": 1.968, "bader_charge_e": -2.17}}}, "gap_eV": {"r²SCAN+rVV10": 1.29, "HSE06": 2.06}}, "uniform_reversal": {"by the layered hexagonal structure": {"motion": "Each buckled layer flattens, and buckles the other way.", "barrier_meV_per_formula_unit": {"r²SCAN+rVV10": 203.0, "r²SCAN": 213.2, "PBEsol": 182.1, "LDA": 181.5, "HSE06": 209.0}, "polarisation_uC_per_cm2": {"r²SCAN+rVV10": 121.3, "r²SCAN": 121.1, "PBEsol": 120.8, "LDA": 122.9}, "steepest_slope_as_a_field_there_and_back_MV_per_cm": {"r²SCAN+rVV10": [24.2, 23.3], "r²SCAN": [25.3, 24.3], "PBEsol": [22.0, 21.0], "LDA": [22.1, 21.4]}, "reversed_state's_energy_meV_per_formula_unit": {"r²SCAN+rVV10": 0.7, "r²SCAN": 1.2, "PBEsol": 1.2, "LDA": 0.4}, "r²SCAN+rVV10": {"anions'_mean_travel_against_the_cations_A": 1.222, "effective_charge_of_an_anion_over_that_travel_e": -2.98, "images": {"charge_switched_uC_per_cm2": [0.0, 7.8, 18.4, 33.0, 53.2, 80.1, 113.1, 152.5, 183.4, 206.6, 223.1, 234.3, 242.7], "energy_meV_per_formula_unit": [0.0, 14.6, 52.0, 102.0, 153.9, 191.7, 203.4, 194.4, 160.4, 106.9, 52.9, 15.1, 0.7], "largest_force_left_eV_per_A": 0.07}}, "top": {"r²SCAN+rVV10": {"a_A": 3.457, "c_A": 4.399, "c_over_a": 1.273, "mean_u": 0.492, "least_and_most_buckling_of_a_column_A": [0.02, 0.05], "volume_per_cation_site_A3": 22.76, "by_element": {"Al": {"coordination": 4.2, "bond_A": 1.96, "bader_charge_e": 2.51}, "Mg": {"coordination": 4.6, "bond_A": 2.115, "bader_charge_e": 1.71}, "Sn": {"coordination": 4.6, "bond_A": 2.093, "bader_charge_e": 2.12}, "N": {"coordination": 4.3, "bond_A": 2.024, "bader_charge_e": -2.21}}}, "gap_eV": {"r²SCAN+rVV10": 1.15, "HSE06": 1.9}}}}, "lowest_free_path_found": {"search": "PET-MAD relaxed 10 paths, towards 1 reversed state. The one that was kept, by its r²SCAN+rVV10 top, began as the route by the layered hexagonal structure, taken by single columns. It has 20 high summits in PET-MAD, of which r²SCAN+rVV10 refined 1.", "barrier_meV_per_formula_unit": {"r²SCAN+rVV10": 82.5, "r²SCAN": 78.8, "PBEsol": 79.1, "LDA": 82.0, "HSE06": 77.1}, "r²SCAN+rVV10": {"barrier_eV_per_cell": 3.96, "barrier_over_the_lowest_uniform_one": 0.41, "columns_at_the_top": {"under a fifth of the way": 17, "on their way": 1, "over four fifths of the way": 6}}, "top": {"r²SCAN+rVV10": {"a_A": 3.275, "c_A": 5.264, "c_over_a": 1.607, "mean_u": 0.4431, "least_and_most_buckling_of_a_column_A": [-0.7, 0.76], "volume_per_cation_site_A3": 24.45, "by_element": {"Al": {"coordination": 3.8, "bond_A": 1.9, "bader_charge_e": 2.49}, "Mg": {"coordination": 3.9, "bond_A": 2.059, "bader_charge_e": 1.7}, "Sn": {"coordination": 3.9, "bond_A": 2.051, "bader_charge_e": 2.02}, "N": {"coordination": 3.7, "bond_A": 1.963, "bader_charge_e": -2.17}}}, "gap_eV": {"r²SCAN+rVV10": 0.86, "HSE06": 1.58}}}, "changes": {"from": "AlN, stress-free", "the barrier to uniform reversal by the layered hexagonal structure, in meV per formula unit": {"r²SCAN+rVV10": -23.2, "r²SCAN": -21.6, "PBEsol": -12.4, "LDA": -12.6, "HSE06": -14.6, "methods_agree_on_the_sign": "yes"}, "the barrier on the lowest free path found, in meV per formula unit": {"r²SCAN+rVV10": -12.5, "r²SCAN": -12.6, "PBEsol": -13.4, "LDA": -14.0, "HSE06": -14.9, "methods_agree_on_the_sign": "yes"}, "the polarisation that reverses by the layered hexagonal structure, in μC/cm²": {"r²SCAN+rVV10": -13.7, "r²SCAN": -13.6, "PBEsol": -13.0, "LDA": -13.1, "methods_agree_on_the_sign": "yes"}}, "r²SCAN+rVV10_structure_at_the_top_by_the_layered_hexagonal_structure": {"cell_A": [[10.37, 0.0, 0.0], [0.0, 11.974, 0.0], [0.0, 0.0, 8.797]], "fractional_positions": {"Al": "0.9973 0.0085 0.9903; 0.1615 0.2434 0.9809; 0.9956 0.0066 0.4568; 0.1629 0.2455 0.4643; 0.0015 0.1692 0.7174; 0.1609 0.4031 0.7224; 0.9925 0.6644 0.2298; 0.9977 0.4962 0.4798; 0.9908 0.6594 0.7168; 0.3329 0.1695 0.2322; 0.5045 0.4130 0.2191; 0.5007 0.2491 0.4872; 0.5012 0.9305 0.2179; 0.5034 0.9329 0.7284; 0.8393 0.2453 0.9558; 0.6734 0.9976 0.4734; 0.8379 0.2440 0.4872; 0.6718 0.1662 0.7191; 0.8327 0.4121 0.7160; 0.6668 0.4940 0.9486; 0.8367 0.9179 0.2213; 0.6686 0.4952 0.4955; 0.8345 0.7516 0.4752; 0.6783 0.6629 0.7264", "Mg": "0.0015 0.1667 0.2261; 0.1643 0.4062 0.2210; 0.1711 0.9372 0.2242; 0.1686 0.9371 0.7214; 0.3352 0.0081 0.9699; 0.3398 0.0096 0.4757; 0.3274 0.1673 0.7130; 0.5021 0.4162 0.7248; 0.3313 0.4874 0.9693; 0.3217 0.6567 0.7251; 0.6757 0.0005 0.9730; 0.8349 0.7538 0.9721", "Sn": "0.0007 0.4939 0.9666; 0.1539 0.7653 0.9643; 0.1534 0.7636 0.4807; 0.4976 0.2504 0.9542; 0.5007 0.7538 0.9590; 0.3272 0.6600 0.2173; 0.3307 0.4821 0.4794; 0.5059 0.7562 0.4846; 0.6658 0.1637 0.2235; 0.8284 0.4138 0.2293; 0.6731 0.6641 0.2179; 0.8392 0.9200 0.7283", "N": "0.9846 0.9996 0.2271; 0.1726 0.2409 0.2239; 0.9950 0.1688 0.4759; 0.1487 0.4112 0.4733; 0.9954 0.0143 0.7104; 0.1526 0.2507 0.7118; 0.9972 0.1681 0.9605; 0.1610 0.4027 0.9607; 0.9921 0.5072 0.2249; 0.1523 0.7409 0.2207; 0.9883 0.6585 0.4697; 0.1565 0.9294 0.4659; 0.9929 0.4971 0.7143; 0.1455 0.7420 0.7180; 0.9953 0.6625 0.9679; 0.1550 0.9314 0.9730; 0.3528 0.0121 0.2211; 0.4987 0.2549 0.2215; 0.3362 0.1881 0.4628; 0.5162 0.4122 0.4608; 0.3485 0.9973 0.7175; 0.5178 0.2458 0.7122; 0.3245 0.1789 0.9746; 0.5123 0.4215 0.9752; 0.3436 0.4904 0.2235; 0.5009 0.7562 0.2184; 0.3311 0.6680 0.4665; 0.5164 0.9204 0.4647; 0.3193 0.4860 0.7127; 0.5203 0.7502 0.7196; 0.3264 0.6685 0.9715; 0.5087 0.9181 0.9720; 0.6721 0.9916 0.2307; 0.8332 0.2499 0.2164; 0.6721 0.1656 0.4711; 0.8316 0.4139 0.4784; 0.6658 0.0063 0.7072; 0.8321 0.2516 0.7177; 0.6777 0.1714 0.9630; 0.8249 0.4100 0.9597; 0.6598 0.4963 0.2180; 0.8404 0.7537 0.2321; 0.6753 0.6578 0.4700; 0.8333 0.9120 0.4690; 0.6800 0.5048 0.7185; 0.8335 0.7418 0.7070; 0.6682 0.6545 0.9658; 0.8467 0.9202 0.9739"}}, "run_times": ["one route's r²SCAN+rVV10 relaxations and elastic bands in our DFT code, with starts and steps from PET-MAD (96 atoms): 666 s on 8 vCPUs (AMD EPYC 9755).", "a search for paths with PET-MAD, and its r²SCAN+rVV10 saddles in our DFT code, 2 runs (96 atoms): 2,593 to 6,296 s each on 16 vCPUs (AMD EPYC 9755, Intel Xeon Platinum 8488C).", "r²SCAN+rVV10 single points in our DFT code, with a search for lower electronic states and Bader charges (96 atoms): 502 s on 8 vCPUs (AMD EPYC 9755).", "the phases, bands and saddle relaxed again in r²SCAN, in our DFT code, with steps from PET-MAD (96 atoms): 509 s on 8 vCPUs (AMD EPYC 9755).", "r²SCAN single points in our DFT code, with a search for lower electronic states (96 atoms): 157 s on 8 vCPUs (AMD EPYC 9755).", "the phases, bands and saddle relaxed again in PBEsol, in our DFT code, with steps from PET-MAD (96 atoms): 439 s on 8 vCPUs (AMD EPYC 9755).", "PBEsol single points in our DFT code, with a search for lower electronic states (96 atoms): 177 s on 8 vCPUs (AMD EPYC 9755).", "the phases, bands and saddle relaxed again in LDA, in our DFT code, with steps from PET-MAD (96 atoms): 343 s on 8 vCPUs (AMD EPYC 9755).", "LDA single points in our DFT code, with a search for lower electronic states (96 atoms): 183 s on 8 vCPUs (AMD EPYC 9755).", "HSE06 single points in our DFT code, with a search for lower electronic states (96 atoms): 119 s on one H100.", "r²SCAN+rVV10 single points in our DFT code, with a search for lower electronic states and Berry phases (96 atoms): 199 s on 8 vCPUs (AMD EPYC 9755).", "r²SCAN single points in our DFT code, with a search for lower electronic states and Berry phases (96 atoms): 220 s on 8 vCPUs (AMD EPYC 9755).", "PBEsol single points in our DFT code, with a search for lower electronic states and Berry phases (96 atoms): 142 s on 8 vCPUs (AMD EPYC 9755).", "LDA single points in our DFT code, with a search for lower electronic states and Berry phases (96 atoms): 103 s on 8 vCPUs (AMD EPYC 9755)."]}